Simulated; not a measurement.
{"material": "Ir₂Si on ZnTe(001)", "family": "metallic compounds on III–V and II–VI semiconductors", "design": {"semiconductor": "ZnTe", "face": "(001)", "contact": "Ir2Si"}, "name": "Ir₂Si on ZnTe(001)", "semiconductor": "ZnTe", "semiconductor_face": "(001)", "contact": "Ir2Si", "contact_structure": "Co₂Si type", "contact_space_group": "Pnma", "spin": "none, so any magnetic order is left out", "terminating_element": null, "segregated_element": null, "method": "Periodic cells of alternating semiconductor and contact, each with two interfaces and its own orientation of the contact, which takes the strain. The learned potential PET-MAD chose each cell's endings and arrangement. Our DFT code then relaxed all but the semiconductor's middle in r²SCAN (PAW, 480 eV). A barrier joins r²SCAN's Fermi level to the bulk's HSE06 band edges through the electrostatic potential in that middle, with spin–orbit coupling in the valence edge. It and the interface energy are means of the cell's two interfaces. The interface energy is against the bulk semiconductor and the strained contact, whose strain energy is the learned potential's, at the chemical potentials given, which are in the middle of any range that is left free, and against the pure element for any added atoms. That with no reservoir has each cell at the potentials that favour it least, of those that the two crystals allow. A relaxation has settled once its forces are under 0.12 eV/Å and the next step promises under 0.03 eV, or once they are under 0.35 eV/Å and two steps have gained under 0.03 eV.", "check_against_measurements": {"summary": "This method failed its comparison with measurements on such contacts. Against 47 published barriers of cleanly laid contacts on III–V crystals, nearly all pure metals and two on an antimony-covered face, it was 0.30 eV off (root mean square), and 0.19 eV too low on average. The difference between two contacts on one crystal was 0.22 eV off, which is worse than the 0.17 eV of predicting none, though the difference between two semiconductors under one metal did beat that. These compounds, the ordered alloys and interface energies are unchecked. So these values are this method's, and aren't known to be a real contact's.", "properties": {}}, "notes": ["with one cell, the barrier is that of the arrangement found, and another search could give a different one", "every interface is clean and at 0 K; the search lets the outer 3 to 4 Å of each crystal mix, which for a reactive metal can take up most or all of the contact, as that may be only 11 Å thick", "the search is short and can miss the lowest arrangement, and the barriers have no image lowering or band bending", "the k-mesh is shifted to leave out the zone's centre, so states at a band's very edge aren't sampled; a negative barrier means that the Fermi level lies in the band, and its size is rough", "VASP supplied the band edges' small steps from the k-mesh to the true extrema, and the spin–orbit shift", "the comparison with measurements above has no II–VI crystal; in a separate one, electron barriers on ZnS, ZnTe and CdTe were nearly 0.4 eV too low"], "electron_barrier_eV": 1.06, "hole_barrier_eV": 0.9, "hse06_band_gap_eV": 1.96, "interface_energy_J_per_m2": 1.34, "interface_energy_with_no_reservoir_J_per_m2": 1.74, "values_are": "means over the cells", "cells_without_a_result": 0, "barrier_standard_error_eV": 0.2, "barrier_standard_error_is": "from the difference between a cell's two interfaces", "chemical_potentials_against_the_elements_eV": {"Zn": -0.57, "Te": -0.57, "Ir": -0.37, "Si": -0.74}, "cells": [{"contact_face": "(101)", "contact_strains_percent": [6.3, -5.2], "area_angstrom2": 112.2, "formula": "Ir63Si36Te42Zn46", "electron_barrier_eV": 1.06, "hole_barrier_eV": 0.9, "interface_energy_J_per_m2": 1.34, "rough_electron_barriers_at_the_semiconductors_upper_and_lower_faces_from_the_field_in_its_middle_eV": [1.26, 0.86], "depth_of_the_deepest_atom_whose_bonding_differs_from_the_bulks_angstrom": 3.4, "k_mesh": [4, 2, 1], "largest_force_eV_per_angstrom": 0.113, "relaxation_settled": true, "thickest_mixed_layer_angstrom": 0.0, "contact_atoms": 99, "contact_atoms_over_3.6_angstrom_from_the_semiconductors": 65, "structure_from_the_learned_potential": {"lattice_angstrom": [[4.324, 8.647, 0.0], [-8.647, 8.647, 0.0], [4.576, 1.049, 35.134]], "species": ["Ir", "Ir", "Ir", "Si", "Si", "Si", "Ir", "Ir", "Ir", "Ir", "Ir", "Ir", "Ir", "Ir", "Ir", "Si", "Si", "Si", "Si", "Si", "Si", "Ir", "Ir", "Ir", "Ir", "Si", "Si", "Ir", "Si", "Ir", "Ir", "Ir", "Zn", "Zn", "Zn", "Te", "Zn", "Te", "Te", "Te", "Te", "Te", "Zn", "Zn", "Zn", "Zn", "Zn", "Zn", "Te", "Te", "Te", "Te", "Te", "Te", "Zn", "Zn", "Zn", "Zn", "Zn", "Zn", "Te", "Te", "Te", "Te", "Te", "Te", "Zn", "Zn", "Zn", "Zn", "Zn", "Zn", "Te", "Te", "Te", "Te", "Te", "Te", "Zn", "Zn", "Zn", "Zn", "Zn", "Zn", "Te", "Te", "Te", "Te", "Te", "Te", "Zn", "Zn", "Zn", "Zn", "Zn", "Zn", "Te", "Te", "Te", "Te", "Te", "Te", "Zn", "Zn", "Zn", "Zn", "Zn", "Zn", "Te", "Te", "Te", "Te", "Te", "Te", "Zn", "Zn", "Zn", "Zn", "Zn", "Zn", "Ir", "Si", "Si", "Si", "Ir", "Ir", "Ir", "Ir", "Ir", "Ir", "Si", "Si", "Si", "Ir", "Si", "Si", "Si", "Ir", "Ir", "Ir", "Ir", "Ir", "Ir", "Si", "Ir", "Ir", "Si", "Si", "Ir", "Ir", "Ir", "Ir", "Ir", "Ir", "Si", "Si", "Si", "Ir", "Ir", "Ir", "Ir", "Ir", "Ir", "Ir", "Ir", "Ir", "Si", "Si", "Si", "Si", "Si", "Si", "Ir", "Ir", "Ir", "Ir", "Ir", "Ir", "Ir", "Ir", "Ir", "Si", "Si", "Si", "Ir", "Ir", "Ir"], "cartesian_positions_angstrom": [[-3.185, 14.572, -15.744], [-0.377, 11.731, -15.623], [2.57, 8.801, -15.531], [-5.958, 9.945, -15.049], [-3.116, 7.05, -15.042], [-0.203, 4.248, -15.024], [-3.59, 9.38, -14.988], [-6.437, 12.335, -14.935], [-0.7, 6.708, -14.958], [-3.11, 11.992, -14.878], [-2.598, 4.72, -14.645], [0.199, 1.8, -14.574], [2.939, 6.262, -14.544], [-5.593, 7.488, -14.597], [-0.035, 9.286, -14.365], [-1.302, 13.592, -14.26], [1.866, 10.691, -14.181], [-4.005, 16.512, -14.18], [1.18, 7.502, -13.546], [-1.862, 10.54, -13.425], [-4.568, 13.306, -13.327], [-4.875, 10.921, -13.07], [0.834, 5.219, -13.032], [0.18, 11.853, -12.906], [-2.171, 8.134, -12.891], [-7.361, 11.478, -12.727], [-1.46, 5.827, -12.751], [-4.063, 6.05, -12.705], [-4.524, 8.484, -12.702], [-1.17, 3.342, -12.661], [-6.968, 9.041, -12.605], [-2.529, 12.71, -12.37], [-6.576, 6.579, -12.032], [-0.618, 1.128, -11.675], [-1.22, 11.004, -10.905], [-2.981, 4.344, -10.872], [-5.741, 10.89, -10.74], [2.033, 4.594, -10.032], [2.277, 8.316, -10.104], [-1.96, 8.622, -10.146], [-6.514, 8.565, -9.853], [-2.414, 13.24, -9.77], [-4.13, 8.652, -8.577], [0.198, 8.676, -8.578], [4.215, 8.584, -8.416], [-4.584, 12.988, -8.327], [-0.168, 12.967, -8.418], [0.429, 4.335, -8.081], [-0.024, 2.11, -6.882], [-0.007, 6.577, -6.877], [0.024, 10.795, -6.949], [-4.276, 6.507, -6.955], [-4.333, 10.761, -6.916], [-4.336, 15.137, -6.817], [-6.486, 6.486, -5.35], [-6.486, 10.809, -5.35], [2.162, 6.486, -5.35], [-2.162, 2.162, -5.35], [-2.162, 6.486, -5.35], [-2.162, 10.809, -5.35], [-6.486, 8.647, -3.822], [-6.486, 12.971, -3.822], [2.162, 8.647, -3.822], [-2.162, 4.324, -3.822], [-2.162, 8.647, -3.822], [-2.162, 12.971, -3.822], [-4.324, 4.324, -2.293], [-4.324, 8.647, -2.293], [-4.324, 12.971, -2.293], [4.324, 8.647, -2.293], [0.0, 4.324, -2.293], [0.0, 8.647, -2.293], [-4.324, 6.486, -0.764], [-4.324, 10.809, -0.764], [-4.324, 15.133, -0.764], [0.0, 2.162, -0.764], [0.0, 6.486, -0.764], [0.0, 10.809, -0.764], [-2.162, 2.162, 0.764], [-2.162, 6.486, 0.764], [-2.162, 10.809, 0.764], [-6.486, 6.486, 0.764], [-6.486, 10.809, 0.764], [2.162, 6.486, 0.764], [-2.162, 4.324, 2.293], [-2.162, 8.647, 2.293], [-2.162, 12.971, 2.293], [-6.486, 8.647, 2.293], [-6.486, 12.971, 2.293], [2.162, 8.647, 2.293], [4.324, 8.647, 3.822], [0.0, 4.324, 3.822], [0.0, 8.647, 3.822], [0.0, 12.971, 3.822], [-4.324, 8.647, 3.822], [-4.324, 12.971, 3.822], [0.0, 2.162, 5.35], [0.0, 6.486, 5.35], [0.0, 10.809, 5.35], [-4.324, 6.486, 5.35], [-4.324, 10.809, 5.35], [-4.324, 15.133, 5.35], [-6.495, 6.533, 6.848], [-6.483, 10.745, 6.855], [2.13, 6.677, 6.869], [2.183, 10.71, 6.886], [-2.149, 6.481, 6.897], [-2.156, 10.722, 6.928], [-6.42, 13.036, 8.163], [-2.21, 4.266, 8.316], [-2.096, 12.99, 8.295], [-6.696, 8.624, 8.544], [-2.247, 8.558, 8.567], [2.196, 8.698, 8.656], [0.094, 4.279, 9.602], [-4.281, 13.301, 9.708], [-4.729, 7.518, 9.84], [0.081, 9.721, 9.922], [-4.357, 4.322, 9.964], [-4.349, 16.463, 10.358], [-1.571, 8.386, 11.414], [-3.714, 9.332, 11.455], [-1.332, 6.047, 11.507], [-6.682, 11.812, 11.616], [-1.026, 11.156, 11.677], [-4.24, 11.64, 11.685], [-6.052, 9.453, 11.776], [-3.674, 6.507, 11.85], [-4.114, 14.438, 11.896], [-0.271, 3.971, 11.992], [-6.422, 7.046, 12.188], [-0.758, 1.699, 12.294], [-3.893, 4.215, 12.375], [-4.109, 17.026, 12.93], [2.697, 6.816, 12.973], [-2.613, 12.671, 13.046], [0.16, 9.582, 12.992], [0.281, 7.048, 13.236], [-2.712, 10.03, 13.47], [-5.676, 12.931, 13.541], [-2.476, 2.722, 13.492], [-5.342, 5.621, 13.741], [1.092, 2.264, 13.81], [-2.334, 7.629, 13.808], [-4.688, 8.17, 13.852], [-1.854, 5.309, 13.838], [-5.176, 10.516, 13.915], [0.619, 4.727, 14.08], [-0.766, 11.676, 14.517], [2.107, 8.789, 14.391], [-3.633, 14.588, 14.605], [2.159, 6.172, 15.273], [-0.759, 8.969, 15.151], [-3.579, 11.878, 15.266], [-0.367, 1.311, 15.441], [-3.255, 4.266, 15.575], [-6.108, 7.189, 15.619], [-0.628, 3.623, 15.792], [-3.512, 6.57, 15.827], [-6.385, 9.486, 15.88], [-6.375, 12.177, 16.045], [-0.575, 6.369, 15.974], [-3.487, 9.278, 16.039], [1.374, 10.695, 16.213], [-1.526, 13.604, 16.316], [-4.331, 16.504, 16.32], [1.232, 8.027, 16.513], [-1.666, 10.839, 16.566], [-4.551, 13.729, 16.616], [0.831, 4.869, 17.425], [-2.013, 7.775, 17.355], [-4.926, 10.616, 17.469], [0.598, 2.155, 17.78], [-2.158, 5.004, 17.68], [-5.1, 7.945, 17.785], [-0.224, 9.362, 17.922], [-3.094, 12.233, 17.997], [2.67, 6.45, 17.97], [2.626, 9.145, 18.151], [-0.181, 12.084, 18.185], [-3.078, 14.958, 18.249], [-1.878, 2.799, 18.379], [-4.83, 5.739, 18.45], [-7.625, 8.634, 18.456], [-0.082, 6.766, 18.69], [-2.915, 9.633, 18.766], [-5.811, 12.48, 18.757]]}, "structure_relaxed_in_r2scan": {"lattice_angstrom": [[4.324, 8.647, 0.0], [-8.647, 8.647, 0.0], [4.46, 0.726, 35.171]], "species": ["Ir", "Ir", "Ir", "Si", "Si", "Si", "Ir", "Ir", "Ir", "Ir", "Ir", "Ir", "Ir", "Ir", "Ir", "Si", "Si", "Si", "Si", "Si", "Si", "Ir", "Ir", "Ir", "Ir", "Si", "Si", "Ir", "Si", "Ir", "Ir", "Ir", "Zn", "Zn", "Zn", "Te", "Zn", "Te", "Te", "Te", "Te", "Te", "Zn", "Zn", "Zn", "Zn", "Zn", "Zn", "Te", "Te", "Te", "Te", "Te", "Te", "Zn", "Zn", "Zn", "Zn", "Zn", "Zn", "Te", "Te", "Te", "Te", "Te", "Te", "Zn", "Zn", "Zn", "Zn", "Zn", "Zn", "Te", "Te", "Te", "Te", "Te", "Te", "Zn", "Zn", "Zn", "Zn", "Zn", "Zn", "Te", "Te", "Te", "Te", "Te", "Te", "Zn", "Zn", "Zn", "Zn", "Zn", "Zn", "Te", "Te", "Te", "Te", "Te", "Te", "Zn", "Zn", "Zn", "Zn", "Zn", "Zn", "Te", "Te", "Te", "Te", "Te", "Te", "Zn", "Zn", "Zn", "Zn", "Zn", "Zn", "Ir", "Si", "Si", "Si", "Ir", "Ir", "Ir", "Ir", "Ir", "Ir", "Si", "Si", "Si", "Ir", "Si", "Si", "Si", "Ir", "Ir", "Ir", "Ir", "Ir", "Ir", "Si", "Ir", "Ir", "Si", "Si", "Ir", "Ir", "Ir", "Ir", "Ir", "Ir", "Si", "Si", "Si", "Ir", "Ir", "Ir", "Ir", "Ir", "Ir", "Ir", "Ir", "Ir", "Si", "Si", "Si", "Si", "Si", "Si", "Ir", "Ir", "Ir", "Ir", "Ir", "Ir", "Ir", "Ir", "Ir", "Si", "Si", "Si", "Ir", "Ir", "Ir"], "cartesian_positions_angstrom": [[-3.164, 14.575, -15.832], [-0.194, 11.661, -15.657], [2.659, 8.809, -15.616], [-6.035, 9.976, -15.019], [-3.15, 7.096, -15.04], [-0.228, 4.32, -15.06], [-3.63, 9.421, -14.966], [-6.472, 12.393, -14.914], [-0.721, 6.769, -14.916], [-2.993, 11.986, -14.94], [-2.597, 4.764, -14.628], [0.154, 1.866, -14.578], [3.003, 6.268, -14.55], [-5.678, 7.543, -14.613], [0.139, 9.25, -14.242], [-1.19, 13.53, -14.318], [1.921, 10.746, -14.24], [-3.956, 16.523, -14.218], [1.28, 7.449, -13.484], [-1.76, 10.514, -13.527], [-4.478, 13.292, -13.389], [-4.928, 10.986, -13.088], [0.806, 5.226, -13.035], [0.227, 11.844, -12.878], [-2.159, 8.171, -12.886], [-7.398, 11.485, -12.719], [-1.472, 5.871, -12.73], [-4.106, 6.093, -12.725], [-4.509, 8.544, -12.768], [-1.202, 3.387, -12.626], [-7.003, 9.046, -12.588], [-2.452, 12.714, -12.402], [-6.571, 6.588, -12.038], [-0.626, 1.172, -11.63], [-1.215, 10.979, -10.922], [-2.998, 4.38, -10.843], [-5.813, 10.844, -10.75], [2.066, 4.558, -10.006], [2.281, 8.301, -10.109], [-1.956, 8.632, -10.172], [-6.543, 8.526, -9.831], [-2.426, 13.229, -9.79], [-4.139, 8.654, -8.609], [0.205, 8.695, -8.598], [4.198, 8.568, -8.4], [-4.57, 12.962, -8.317], [-0.21, 12.986, -8.396], [0.455, 4.337, -8.064], [-0.024, 2.111, -6.874], [-0.006, 6.586, -6.883], [0.02, 10.796, -6.944], [-4.282, 6.521, -6.947], [-4.328, 10.745, -6.908], [-4.336, 15.12, -6.805], [-6.486, 6.486, -5.35], [-6.486, 10.809, -5.35], [2.162, 6.486, -5.35], [-2.162, 2.162, -5.35], [-2.162, 6.486, -5.35], [-2.162, 10.809, -5.35], [-6.486, 8.647, -3.822], [-6.486, 12.971, -3.822], [2.162, 8.647, -3.822], [-2.162, 4.324, -3.822], [-2.162, 8.647, -3.822], [-2.162, 12.971, -3.822], [-4.324, 4.324, -2.293], [-4.324, 8.647, -2.293], [-4.324, 12.971, -2.293], [4.324, 8.647, -2.293], [0.0, 4.324, -2.293], [0.0, 8.647, -2.293], [-4.324, 6.486, -0.764], [-4.324, 10.809, -0.764], [-4.324, 15.133, -0.764], [0.0, 2.162, -0.764], [0.0, 6.486, -0.764], [0.0, 10.809, -0.764], [-2.162, 2.162, 0.764], [-2.162, 6.486, 0.764], [-2.162, 10.809, 0.764], [-6.486, 6.486, 0.764], [-6.486, 10.809, 0.764], [2.162, 6.486, 0.764], [-2.162, 4.324, 2.293], [-2.162, 8.647, 2.293], [-2.162, 12.971, 2.293], [-6.486, 8.647, 2.293], [-6.486, 12.971, 2.293], [2.162, 8.647, 2.293], [4.324, 8.647, 3.822], [0.0, 4.324, 3.822], [0.0, 8.647, 3.822], [0.0, 12.971, 3.822], [-4.324, 8.647, 3.822], [-4.324, 12.971, 3.822], [0.0, 2.162, 5.35], [0.0, 6.486, 5.35], [0.0, 10.809, 5.35], [-4.324, 6.486, 5.35], [-4.324, 10.809, 5.35], [-4.324, 15.133, 5.35], [-6.493, 6.522, 6.89], [-6.477, 10.693, 6.89], [2.122, 6.684, 6.859], [2.191, 10.727, 6.85], [-2.134, 6.502, 6.9], [-2.158, 10.741, 6.938], [-6.485, 13.025, 8.118], [-2.28, 4.267, 8.264], [-2.146, 12.99, 8.335], [-6.67, 8.648, 8.689], [-2.244, 8.585, 8.546], [2.119, 8.745, 8.615], [-0.034, 4.38, 9.532], [-4.377, 13.249, 9.703], [-4.545, 7.333, 9.65], [0.158, 9.952, 10.032], [-4.408, 4.505, 9.993], [-4.529, 16.415, 10.237], [-1.486, 8.499, 11.281], [-3.775, 9.059, 11.489], [-1.119, 6.143, 11.455], [-6.429, 11.75, 11.379], [-0.976, 11.331, 11.84], [-4.095, 11.474, 11.597], [-6.136, 9.403, 11.628], [-3.44, 6.478, 11.737], [-4.276, 14.475, 11.854], [0.303, 4.27, 11.953], [-6.762, 7.16, 12.352], [-0.782, 2.172, 12.234], [-3.657, 4.235, 12.311], [-4.365, 17.208, 12.738], [2.649, 6.822, 13.047], [-2.871, 12.611, 13.168], [-0.039, 9.458, 13.059], [0.267, 6.964, 13.247], [-2.719, 9.831, 13.464], [-5.678, 12.817, 13.473], [-2.685, 2.495, 13.523], [-5.436, 5.44, 13.401], [1.11, 2.195, 13.714], [-2.406, 7.456, 13.902], [-4.786, 8.002, 13.674], [-1.805, 5.169, 13.716], [-5.193, 10.354, 13.826], [0.593, 4.597, 14.279], [-0.961, 11.555, 14.668], [1.971, 8.663, 14.507], [-3.693, 14.502, 14.641], [2.179, 6.014, 15.287], [-0.814, 8.746, 15.227], [-3.786, 11.738, 15.233], [-0.304, 1.057, 15.181], [-3.286, 4.06, 15.358], [-6.098, 6.985, 15.457], [-0.812, 3.317, 15.66], [-3.675, 6.349, 15.654], [-6.432, 9.263, 15.749], [-6.474, 11.997, 16.05], [-0.624, 6.101, 16.037], [-3.57, 9.093, 15.994], [1.171, 10.553, 16.358], [-1.677, 13.464, 16.381], [-4.477, 16.456, 16.479], [1.165, 7.807, 16.58], [-1.772, 10.606, 16.628], [-4.592, 13.607, 16.644], [0.694, 4.584, 17.439], [-2.194, 7.475, 17.303], [-5.076, 10.361, 17.43], [0.459, 1.829, 17.616], [-2.471, 4.722, 17.566], [-5.228, 7.644, 17.697], [-0.397, 9.054, 17.996], [-3.24, 11.99, 17.991], [2.53, 6.217, 18.012], [2.437, 8.931, 18.27], [-0.438, 11.785, 18.294], [-3.229, 14.759, 18.333], [-1.895, 2.593, 18.371], [-4.974, 5.461, 18.499], [-7.767, 8.428, 18.622], [-0.208, 6.458, 18.764], [-3.091, 9.36, 18.772], [-5.921, 12.221, 18.754]]}}], "notes_on_the_results": {"notes": ["the search could add or remove atoms at the chemical potentials given, as if from a reservoir, and the interface energy includes what that gained; had the two crystals been their only source, with pure elements left over, the same cells would give 1.74 J/m², or less if those elements reacted in turn", "the calculated gap is 0.2 to 0.4 eV narrower than the measured one"]}, "run_times": ["structure search with the learned potential PET-MAD (187 atoms): 1,568 s on 16 vCPUs (AMD EPYC).", "r²SCAN relaxation in our DFT code (187 atoms): 1,498 s on 16 vCPUs (AMD EPYC).", "r²SCAN single point in our DFT code (187 atoms): 585 s on 60 vCPUs (Intel Xeon)."]}